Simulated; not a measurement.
{"formula": "La10Os2I15", "space_group": "P-1", "property": "electric field gradients and quadrupole couplings", "method": {"name": "r²SCAN+rVV10", "program": "dft", "known_error": "In our tests on 74 crystals, none a known magnet or with a U, 83 quadrupole couplings lay typically 10% from the measured ones, but small ones can be far off, and in four salts with nearly degenerate d orbitals Fe's Mössbauer splittings were mostly 1.6 to 3 times too large."}, "notes": ["The gradients are for atoms at rest. Vzz is the tensor's principal value of largest size. A coupling is the size of eQVzz/h, for the isotope's tabulated quadrupole moment Q (Stone, IAEA, INDC(NDS)-0833, 2021). A site's number counts its element's sites in the structure's order. The gradients are calculated with harder PAW data than usual, which can change the gradients at elements other than Os by about a tenth.", "Spin–orbit coupling is left out, which can move the gradients at and beside Os and I. In our tests it moved some heavy elements' by next to nothing, and Bi's in Bi₂Se₃ by over half.", "The gradients are those of the magnetic state, whose order, uneven filling of the orbitals or slight distortion can give a site a gradient or an asymmetry that the structure's symmetry forbids. Where it makes a site's atoms differ, the largest is given. An NQR line leaves out the hyperfine field of that order, which would split it.", "The remaining notes are on the crystal's structure and ground state.", "r²SCAN+rVV10 can choose the wrong magnetic order, or give one to a crystal that really has none."], "caution": "Some of these results are doubtful; see the notes after them.", "values": {"sites": {"La1": {"Vzz_1e21_V_per_m2": -6.7, "asymmetry": 0.63, "isotope": "139La", "quadrupole_coupling_size_MHz": 33.4, "highest_NQR_line_MHz": 6.86}, "La2": {"Vzz_1e21_V_per_m2": -7.77, "asymmetry": 0.43, "isotope": "139La", "quadrupole_coupling_size_MHz": 38.7, "highest_NQR_line_MHz": 8.14}, "La3": {"Vzz_1e21_V_per_m2": 3.98, "asymmetry": 0.29, "isotope": "139La", "quadrupole_coupling_size_MHz": 19.8, "highest_NQR_line_MHz": 4.21}, "La4": {"Vzz_1e21_V_per_m2": 2.03, "asymmetry": 0.48, "isotope": "139La", "quadrupole_coupling_size_MHz": 10.1, "highest_NQR_line_MHz": 2.12}, "La5": {"Vzz_1e21_V_per_m2": 4.11, "asymmetry": 0.64, "isotope": "139La", "quadrupole_coupling_size_MHz": 20.5, "highest_NQR_line_MHz": 4.2}, "I1": {"Vzz_1e21_V_per_m2": -13.9, "asymmetry": 0.5, "isotope": "127I", "quadrupole_coupling_size_MHz": 231, "highest_NQR_line_MHz": 66.4}, "I2": {"Vzz_1e21_V_per_m2": 13.7, "asymmetry": 0.72, "isotope": "127I", "quadrupole_coupling_size_MHz": 228, "highest_NQR_line_MHz": 63.2}, "I3": {"Vzz_1e21_V_per_m2": -13.5, "asymmetry": 0.89, "isotope": "127I", "quadrupole_coupling_size_MHz": 224, "highest_NQR_line_MHz": 60.3}, "I4": {"Vzz_1e21_V_per_m2": 5.76, "asymmetry": 0.96, "isotope": "127I", "quadrupole_coupling_size_MHz": 95.8, "highest_NQR_line_MHz": 25.5}, "I5": {"Vzz_1e21_V_per_m2": 7.06, "asymmetry": 0.74, "isotope": "127I", "quadrupole_coupling_size_MHz": 117, "highest_NQR_line_MHz": 32.4}, "I6": {"Vzz_1e21_V_per_m2": 6.14, "asymmetry": 0.91, "isotope": "127I", "quadrupole_coupling_size_MHz": 102, "highest_NQR_line_MHz": 27.4}, "I7": {"Vzz_1e21_V_per_m2": 13.1, "asymmetry": 0.89, "isotope": "127I", "quadrupole_coupling_size_MHz": 218, "highest_NQR_line_MHz": 58.7}, "I8": {"Vzz_1e21_V_per_m2": 3.86, "asymmetry": 0.93, "isotope": "127I", "quadrupole_coupling_size_MHz": 64.2, "highest_NQR_line_MHz": 17.2}}}, "structure": {"cell": {"a": 10.049, "b": 11.04, "c": 11.739, "alpha": 91.45, "beta": 114.01, "gamma": 110.51}, "sites": [["La", "2i", 0.1956, 0.5898, 0.7189], ["La", "2i", 0.2627, 0.9126, 0.9429], ["La", "2i", 0.3333, 0.2519, 0.1797], ["La", "2i", 0.4152, 0.9531, 0.6727], ["La", "2i", 0.4768, 0.2946, 0.9081], ["Os", "2i", 0.4673, 0.8245, 0.8794], ["I", "1a", 0, 0, 0], ["I", "2i", 0.076, 0.353, 0.2356], ["I", "2i", 0.1105, 0.7034, 0.4606], ["I", "2i", 0.1578, 0.058, 0.6961], ["I", "2i", 0.2265, 0.4096, 0.943], ["I", "2i", 0.2828, 0.7586, 0.1847], ["I", "2i", 0.3512, 0.1141, 0.4214], ["I", "2i", 0.4063, 0.4565, 0.6547]], "relaxed_in": "r²SCAN+rVV10", "starting_structure": "a calculated one from the Materials Project"}, "ground_state": {"method": "r²SCAN+rVV10", "program": "dft", "energy_above_hull_meV_per_atom": 0, "magnetic_order": "ferromagnetic", "kind_of_order_is_decided_in_this_method": false}, "notes_on_the_results": {"notes": ["By Löwdin's projections, Os's d orbitals hold 7.04 electrons, and dxy + dx²−y² − (dxz + dyz)/2 − dz² is −0.03, with z along the axis of Vzz. These counts move charge from anions to cations, so they compare only between sites with like neighbours, and to about 0.03 electron. A positive imbalance makes Vzz more positive, but uneven p orbitals, which aren't counted, often outweigh it.", "Where the asymmetry is near 1, Vzz's sign and axis say little.", "The remaining notes are on the crystal's structure and ground state.", "The magnetic order is undecided, since a rougher run with opposed spins, which are slight within the atomic spheres, ended near or below parallel spins and wasn't followed up.", "The ground state's band edges weren't searched for again with spin–orbit coupling, so its gap with that may be too wide.", "In r²SCAN+rVV10, a gap as narrow as this crystal's is often half the real one, or less."]}, "run_times": {"this_property": ["r²SCAN+rVV10 single point with electric field gradients (27 atoms, 96 k-points, spin-polarised, 800 eV cutoff): 25 min on 32 vCPUs (Intel Xeon).", "r²SCAN+rVV10 single point (27 atoms, 96 k-points, spin-polarised): 15 min on 16 vCPUs (Intel Xeon).", "Together these used 17 vCPU-hours."]}}